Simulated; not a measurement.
{"formula": "CuNiP2O7", "space_group": "P-1", "property": "relaxed structure and formation energy", "method": {"name": "r²SCAN+U (U = 2.4 eV on Ni)", "program": "dft", "known_error": "On oxides and halides with a U in our tests, it missed measured formation enthalpies by 0.03 eV per atom and volumes by 1% on average. Its competing phases and elements may have used any of our builds. Put on one zero, their energies agreed within 0.13 meV per atom in nine of ten, but about one magnetic run in fifty ended in another state."}, "notes": ["A learned potential took the relaxation's first steps, and DFT finished it. No distortion of lower symmetry was looked for, except any that an order of spins or orbitals brings, so the crystal may be unstable against one.", "The hull is built from a list of measured and predicted phases of these elements, in the same method. Most of those were relaxed by a learned potential and then loosely by DFT, which in a few left the potential's cell as it was.", "The energies of the metals with a U, and of O₂, F₂ and Cl₂, each have a shift that is fitted to measured formation enthalpies.", "A label such as P1 counts that element's sites, in the structure's order.", "The formation energy is relative to fcc Cu, Ni's fitted energy, black P (measured enthalpies usually start from red P or else from white P, which lies higher) and O₂'s fitted energy.", "r²SCAN binds monovalent Cu in oxides too weakly against divalent Cu and the metal, by about 0.1 eV for each Cu atom in our test against measurement. So it makes Cu₂O unstable against CuO and Cu, though the real one is stable.", "Its gap is called direct or indirect in the zone of the magnetic cell, which is twice as large as the crystal's primitive cell and folds its bands.", "r²SCAN+U can choose the wrong magnetic order, or give one to a crystal that really has none."], "caution": "Some of these results are doubtful; see the notes after them.", "structure": {"cell": {"a": 5.338, "b": 6.327, "c": 7.381, "alpha": 81.28, "beta": 87.99, "gamma": 71.84}, "sites": [["Cu", "2i", 0.2302, 0.3418, 0.3165], ["Ni", "2i", 0.1619, 0.8413, 0.8543], ["P", "2i", 0.2731, 0.3019, 0.8772], ["P", "2i", 0.3204, 0.8108, 0.4121], ["O", "2i", 0.1006, 0.5473, 0.8213], ["O", "2i", 0.1025, 0.1494, 0.9272], ["O", "2i", 0.15, 0.0483, 0.3311], ["O", "2i", 0.1997, 0.6312, 0.3909], ["O", "2i", 0.4046, 0.8057, 0.6105], ["O", "2i", 0.4055, 0.2294, 0.6906], ["O", "2i", 0.4751, 0.2821, 0.02]], "relaxed_in": "r²SCAN+U (U = 2.4 eV on Ni)", "before_relaxation": {"source": "a guess, made by putting other elements into another crystal's structure, and relaxing or resizing it with learned potentials", "space_group": "P-1", "cell": {"a": 5.338, "b": 6.3, "c": 7.371, "alpha": 81.5, "beta": 88.44, "gamma": 71.64}, "sites": [["Cu", "2i", 0.2311, 0.3401, 0.3144], ["Ni", "2i", 0.163, 0.8414, 0.8548], ["P", "2i", 0.274, 0.301, 0.8808], ["P", "2i", 0.319, 0.8113, 0.4091], ["O", "2i", 0.1022, 0.5475, 0.8253], ["O", "2i", 0.1034, 0.148, 0.9293], ["O", "2i", 0.1471, 0.0492, 0.328], ["O", "2i", 0.199, 0.6316, 0.3879], ["O", "2i", 0.4033, 0.8076, 0.6065], ["O", "2i", 0.4104, 0.2277, 0.6963], ["O", "2i", 0.4732, 0.2797, 0.0277]]}}, "values": {"formation_energy_eV_per_atom": -2.011, "energy_above_hull_meV_per_atom": 0, "band_gap_eV": 1.73, "gap_is_direct": false, "least_direct_gap_eV": 1.75, "density_g_per_cm3": 4.2, "volume_Å3_per_atom": 10.64, "magnetic_order": "antiferromagnetic", "kind_of_order_is_decided_in_this_method": true, "net_moment_μB_per_formula_unit": 0.0, "dimensions_of_bonding": 3, "is_polar": false, "nearest_neighbours_Å": {"P–O": 1.5, "Cu–O": 1.94, "Ni–O": 2.03}, "neighbours": {"Cu": "5 O (4 at 1.94 to 2.02 and 1 at 2.53 Å) [1 more O at 2.86 Å]", "Ni": "6 O at 2.03 to 2.18 Å [NiO₆ octahedron, angles 76 to 110°]", "P1 and P2": "4 O at 1.50 to 1.59 Å", "O1, O3 and O5": "1 P at 1.54 Å, 1 Cu at 1.94 to 2.02 Å and 1 Ni at 2.04 to 2.18 Å", "O2": "1 P at 1.52 Å and 2 Ni at 2.03 and 2.10 Å", "O4": "1 P at 1.50 Å and 1 Cu at 1.95 Å (P–O–Cu 150°)", "O6": "2 P at 1.59 Å (140° apart)", "O7": "1 P at 1.50 Å, 1 Ni at 2.05 Å (P–O–Ni 156°) and 1 Cu at 2.53 Å"}, "shortest_distances_of_other_pairs_Å": {"Cu–Ni": 3.07, "Ni–Ni": 3.24, "Cu–Cu": 3.94}, "lowest_mixture_of_other_formulas": [{"formula": "Cu2P2O7", "space_group": "C2/c", "share_of_atoms": 0.5, "formation_energy_eV_per_atom": -1.905, "structure_is_from": "the Materials Project"}, {"formula": "Ni2P2O7", "space_group": "P2_1/c", "share_of_atoms": 0.5, "formation_energy_eV_per_atom": -2.1, "structure_is_from": "the Materials Project"}], "energy_above_that_mixture_meV_per_atom": -8}, "notes_on_the_results": {"notes": ["Through its 5 O, Cu shares edges with 2 Ni, and corners with 5 P. Through its 6 O, Ni shares edges with 2 Cu and 1 Ni, and corners with 6 P. Through its 4 O, P1 shares corners with 2 Cu, 4 Ni and 1 P (P–O–P 140°). Through its 4 O, P2 shares corners with 3 Cu, 2 Ni and 1 P (P–O–P 140°).", "Another structure of this formula, one from OQMD in space group C2, lies 21 meV per atom above the crystal.", "The relaxed crystal is itself among the listed phases, one built by analogy with a form of CuZnP₂O₇.", "Occupations of the d shells' natural orbitals, out of 1 for each spin, with U = 2.4 eV on Ni: Ni, majority 1.00 × 4, 0.99 and minority 1.00 × 3, 0.12, 0.10.", "The crystal has moments on Cu, which has no U, and in our tests on such compounds the gap in r²SCAN+U was typically a third of HSE06's."]}, "run_times": {"relaxation_and_ground_state": ["The learned potential PET-OMat, first guess at the structure, which DFT may not use (22 atoms): 11 s on 4 vCPUs (AMD EPYC).", "r²SCAN+U single point, 44 runs (spin-polarised): from 7 s (22 atoms, 32 k-points, light settings) to 55 s (44 atoms, 96 k-points) on 16 vCPUs, summing to 10 min.", "r²SCAN+U single point (22 atoms, 32 k-points, light settings): 20 s on 4 vCPUs (Intel Xeon).", "r²SCAN+U relaxation (22 atoms, 48 k-points, spin-polarised, 6 steps): 18 s on 16 vCPUs (AMD EPYC).", "r²SCAN+U single point with band energies, 3 runs (44 atoms, 96 k-points, spin-polarised): from 48 s (bands at 15 k-points) to 93 s (bands at 70 k-points) on 16 vCPUs (AMD EPYC), summing to 3.5 min.", "Together these used 3.8 vCPU-hours."]}}